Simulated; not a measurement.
{"formula": "CaSc3(BO3)4", "space_group": "R32", "property": "surface energy and work function", "of": {"face": "(1 0 -1 1)", "terminations": ["O, with O at 0.65 Å and B at 0.88 Å beneath it as cut", "O, with O at 0.09 Å and Sc at 0.54 Å beneath it as cut"]}, "method": {"name": "r²SCAN on a slab", "program": "dft", "known_error": "In our r²SCAN tests on four faces of Fe and Ni, work functions were 0.25 to 1.0 eV too low, and Fe's mean surface energy matched measurement; other magnets' are untested."}, "notes": ["The slab was started in the crystal's magnetic order, and no other was tried at the face.", "The surface stress is rough: in our test on one face of a metal, it went from 0.8 to 1.9 N/m with the mesh and the thickness.", "The cut breaks 7.9 Sc–O (2.05 to 2.13 Å) and 2.6 Ca–O (2.46 Å) bonds per nm², for the two new faces together.", "The slab's two sides differ, so its energy and stress are their means, and any pair of numbers is in the order of the terminations.", "The slab is bare and stoichiometric. A learned potential (PET-OMat) chose its cut and starting positions, from which r²SCAN relaxed it, with its middle held. A reconstruction may have been missed, and no other thickness was tried.", "The remaining notes are on the crystal's structure and ground state.", "Without a U, r²SCAN can turn an insulating oxide or halide with moments into a metal.", "r²SCAN can give a metal moments that are too large, or that the real one lacks, and can choose the wrong order."], "caution": "The crystal's structure or ground state is in some doubt; see the notes after the results.", "values": {"mean_surface_energy_J_per_m2": 0.69, "work_function_eV": [6.48, 6.5], "mean_tensile_surface_stress_averaged_over_directions_N_per_m": 1.3, "outer_atoms_move_out_from_slab_middle_A": [{"O": 0.02}, {"O": -0.02}]}, "structure": {"cell": {"a": 9.787, "c": 7.964}, "sites": [["Ca", "3a", 0, 0, 0], ["Sc", "9d", 0.5478, 0, 0], ["B", "3b", 0, 0, 0.5], ["B", "9e", 0.4501, 0, 0.5], ["O", "9e", 0.5906, 0, 0.5], ["O", "9e", 0.86, 0, 0.5], ["O", "18f", 0.0199, 0.2119, 0.1825]], "relaxed_in": "r²SCAN", "starting_structure": "a calculated one from the Alexandria database", "slab": {"atoms": 40, "thickness_A": 11.6, "surface_cell": {"a": 6.24, "b": 6.24, "gamma": 103.2}}}, "ground_state": {"method": "r²SCAN", "program": "dft", "energy_above_hull_meV_per_atom": 54, "magnetic_order": "ferromagnetic", "kind_of_order_is_decided_in_this_method": false}, "notes_on_the_results": {"notes": ["Another cut of this face gives 0.64 J/m², as the mean of its two sides.", "The remaining notes are on the crystal's structure and ground state.", "The magnetic order is undecided, since the lowest states are too close to rank with confidence.", "The ground state's Fermi level lies about 0.2 eV below a gap of about 5.0 eV, with 1 hole between them for every 20 atoms. A functional without exact exchange, or a high symmetry, can spread out a carrier that the real crystal traps."]}, "run_times": {"this_property": ["The learned potential PET-OMat, first guess at the structure, which DFT may not use (20 atoms): 7 s on 4 vCPUs (AMD EPYC).", "The learned potential PET-OMat, screening and relaxations of candidate slabs, 4 runs: from 1.8 min (at most 96 atoms, 1 face) to 15 min (at most 200 atoms, 6 faces) on 16 vCPUs (AMD EPYC), summing to 26 min.", "r²SCAN relaxation in a fixed cell, 5 runs (spin-polarised, cell with vacuum): from 3.4 min (60 atoms, 30 k-points, 7 steps) to 19 min (80 atoms, 20 k-points, 10 steps) on 16 vCPUs (Intel Xeon), summing to 37 min.", "r²SCAN single point, 9 runs (spin-polarised): from 98 s (40 atoms, 81 k-points, cell with vacuum) to 13 min (80 atoms, 42 k-points, cell with vacuum) on 16 vCPUs, summing to 48 min.", "r²SCAN single point with band energies, 2 runs (bands at 17 k-points, spin-polarised, cell with vacuum): 6.2 min (60 atoms, 54 k-points) and 11 min (80 atoms, 42 k-points) on 16 vCPUs (Intel Xeon).", "Together these used 34 vCPU-hours.", "These runs were for 5 cuts of its faces together."]}}